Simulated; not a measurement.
{"formula": "Tl3Tb2HoTe6", "space_group": "C2/m", "property": "effective masses", "method": {"name": "r²SCAN+rVV10 without spin–orbit coupling or phonons, as the bare bands' conductivity masses, averaged over each edge's carriers at 300 K", "program": "Our DFT code and BoltzTraP2 26.3.1", "known_error": "We have no test with 4f electrons in the core, and in our tests against HSE06 with spin–orbit coupling, r²SCAN's mean masses were 8% off for the electrons of 12 semiconductors and 13% off for the holes of nine, which were mostly too light."}, "notes": ["A carrier's mass is the harmonic mean over directions.", "The distance to the next band is the least at one k-point, among the states within 0.1 eV of the edge.", "Spin–orbit coupling on its heavy atoms can change the masses markedly.", "Real 4f levels, which are left out, can lie within the gap, and then take the place of a band edge.", "Coordinates of k are in the reciprocal axes of the conventional cell.", "The remaining notes are on the crystal's structure and ground state.", "Tb and Ho are calculated as trivalent, with their 4f electrons held in the core, so those moments and levels are left out. Their PAW files are pslibrary's, regenerated with an added f projector that was set by agreement with VASP.", "Without spin–orbit coupling, a narrow gap in r²SCAN+rVV10 of a compound of Sb, Te, Hg or Tl can be too wide as well as too narrow.", "With spin–orbit coupling a gap in r²SCAN+rVV10 is usually too narrow, so it needn't be nearer the real one than the gap without.", "The ground state's values with spin–orbit coupling are our DFT code's without it, plus the changes that VASP finds in r²SCAN, since our DFT code can't add it with our PAW files that hold 4f electrons in the core."], "caution": "The crystal's structure or ground state is in some doubt; see the notes after the results.", "structure": {"cell": {"a": 7.63, "b": 13.216, "c": 8.48, "beta": 107.45}, "sites": [["Tl", "2a", 0, 0, 0], ["Tl", "4g", 0, 0.3325, 0], ["Tb", "4h", 0, 0.1666, 0.5], ["Ho", "2d", 0, 0.5, 0.5], ["Te", "4i", 0.2409, 0, 0.7161], ["Te", "8j", 0.2374, 0.3344, 0.7154]], "relaxed_in": "r²SCAN+rVV10", "starting_structure": "a calculated one from the Alexandria database"}, "values": {"electron_mass_mₑ": 0.56, "electron_masses_by_direction_mₑ": {"along a": 0.38, "along b": 0.4, "normal to the ab plane": 5.0}, "electron_density_of_states_mass_mₑ": 2.9, "effective_density_of_conduction_states_at_300_K_per_cm3": 1.3e+20, "conduction_bottom_at": "zone-boundary point k = (0.5, 0.5, −0.5)", "distance_to_the_next_conduction_band_eV": 0.19, "hole_mass_mₑ": 0.22, "hole_masses_by_direction_mₑ": {"normal to the ab plane": 0.16, "along a": 0.27, "along b": 0.27}, "hole_density_of_states_mass_mₑ": 0.22, "effective_density_of_valence_states_at_300_K_per_cm3": 2.5e+18, "valence_top_at": "zone-boundary point k = (0, 0, 0.5)", "distance_to_the_next_valence_band_eV": 0.91}, "ground_state": {"method": "r²SCAN+rVV10", "program": "our DFT code", "energy_above_hull_meV_per_atom": 0, "magnetic_order_without_4f_moments": "none"}, "notes_on_the_results": {"notes": ["The remaining notes are on the crystal's structure and ground state.", "The ground state's band edges weren't searched for again with spin–orbit coupling, so its gap with that may be too wide."]}, "run_times": {"this_property": ["Our DFT code, r²SCAN+rVV10 single point with band energies, 6 runs (12 atoms, 63 k-points): from 18 s (bands at 52 k-points) to 60 s (bands at 320 k-points) on 16 vCPUs (Intel Xeon), summing to 4.5 min.", "Our DFT code, r²SCAN+rVV10 single point with band energies (12 atoms, 63 k-points, bands at 1 k-point): 36 s on 4 vCPUs (Intel Xeon).", "BoltzTraP2, band interpolation and Boltzmann transport (12 atoms, 4 bands, 709 irreducible k-points): 24 s on 4 vCPUs (AMD EPYC).", "Together these used 75 vCPU-minutes."]}}